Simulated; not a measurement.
{"formula": "Mg3TaPt12", "space_group": "P4/mmm", "property": "electric field gradients and quadrupole couplings", "method": {"name": "r²SCAN", "program": "dft", "known_error": "These runs use's own PAW data, which differ from the ground state's."}, "notes": ["The gradients are for atoms at rest. Vzz is the tensor's principal value of largest size. A coupling is the size of eQVzz/h, for the isotope's tabulated quadrupole moment Q (Stone, IAEA, INDC(NDS)-0833, 2021). A site's number counts its element's sites in the structure's order.", "Spin–orbit coupling is left out, which can move the gradients at and beside Ta and Pt. In our tests it moved some heavy elements' by next to nothing, and Bi's in Bi₂Se₃ by over half."], "caution": "Some of these results are doubtful; see the notes after them.", "values": {"sites": {"Mg1": {"Vzz_1e21_V_per_m2": -0.01}, "Mg2": {"Vzz_1e21_V_per_m2": 0.15, "asymmetry": 0.0, "isotope": "25Mg", "quadrupole_coupling_size_MHz": 0.704, "highest_NQR_line_MHz": 0.211}, "Ta": {"Vzz_1e21_V_per_m2": -3.55, "asymmetry": 0.0, "isotope": "181Ta", "quadrupole_coupling_size_MHz": 272, "highest_NQR_line_MHz": 58.2}, "Pt1": {"Vzz_1e21_V_per_m2": -6.83, "asymmetry": 0.0, "Vzz_axis": "along c"}, "Pt2": {"Vzz_1e21_V_per_m2": -8.38, "asymmetry": 0.0, "Vzz_axis": "along c"}, "Pt3": {"Vzz_1e21_V_per_m2": -5.03, "asymmetry": 0.0, "Vzz_axis": "along c"}, "Pt4": {"Vzz_1e21_V_per_m2": -6.52, "asymmetry": 0.51, "Vzz_axis": "at right angles to c"}, "Pt5": {"Vzz_1e21_V_per_m2": -6.58, "asymmetry": 0.03, "Vzz_axis": "at right angles to c"}}}, "structure": {"cell": {"a": 3.942, "c": 15.721}, "sites": [["Mg", "1a", 0, 0, 0], ["Mg", "2g", 0, 0, 0.2467], ["Ta", "1b", 0, 0, 0.5], ["Pt", "1c", 0.5, 0.5, 0], ["Pt", "1d", 0.5, 0.5, 0.5], ["Pt", "2h", 0.5, 0.5, 0.2501], ["Pt", "4i", 0, 0.5, 0.1244], ["Pt", "4i", 0, 0.5, 0.3769]], "relaxed_in": "r²SCAN", "starting_structure": "a calculated one from the Alexandria database"}, "ground_state": {"method": "r²SCAN", "program": "dft", "energy_above_hull_meV_per_atom": 4, "magnetic_order": "none"}, "notes_on_the_results": {"notes": ["At Pt3, a coarser mesh of k-points changes the gradient by 6%.", "By Löwdin's projections in the DFT code, Pt1's d orbitals hold 9.06 electrons, and dxy + dx²−y² − (dxz + dyz)/2 − dz² is +0.16, with z along the axis of Vzz; Pt2's d orbitals hold 8.93 electrons, and dxy + dx²−y² − (dxz + dyz)/2 − dz² is −0.05, with z along the axis of Vzz; Pt5's d orbitals hold 8.99 electrons, and dxy + dx²−y² − (dxz + dyz)/2 − dz² is +0.04, with z along the axis of Vzz. These counts move charge from anions to cations, so they compare only between sites with like neighbours, and to about 0.03 electron. A positive imbalance makes Vzz more positive, but uneven p orbitals, which aren't counted, often outweigh it.", "The gradient at Pt1, Pt2, Pt3, Pt4 and Pt5 is what is left of large parts that cancel.", "At Mg1, Mg2 and Ta, a coarser mesh of k-points may change the gradient by up to a quarter, or by 0.04 × 10²¹ V/m² where it is small.", "We haven't compared a gradient at Pt1, Pt2, Pt3, Pt4 and Pt5 with measurement, so the known error doesn't cover it.", "At Mg1 the asymmetry comes out as 0.00, and 25Mg's coupling and highest NQR line as 0.065 and 0.019 MHz. Only Vzz is given as a value, and it shows only that the gradient is near zero, since in a metal so small a one may be mostly the k-mesh's noise."]}, "run_times": {"this_property": ["r²SCAN single point with electric field gradients (16 atoms, 768 k-points): 93 s on 4 vCPUs (Intel Xeon).", "r²SCAN single point with electric field gradients on a coarser k-mesh as a check (16 atoms, 392 k-points): 56 s on 4 vCPUs (Intel Xeon).", "r²SCAN single point (16 atoms, 864 k-points): 17 s on 16 vCPUs (AMD EPYC).", "Together these used 14 vCPU-minutes."]}}